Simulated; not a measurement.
{"formula": "Ag6PuF12", "space_group": "R-3", "property": "relaxed structure and formation energy", "method": {"name": "r²SCAN", "program": "dft", "known_error": "On compounds of Pa to Cm in our tests, with or without rVV10, it missed over 50 measured formation enthalpies by 0.07 to 0.08 eV per atom and 147 volumes by 2.2% on average."}, "notes": ["A learned potential took the relaxation's first steps, and DFT finished it. No distortion of lower symmetry was looked for, except any that an order of spins or orbitals brings, so the crystal may be unstable against one.", "The values with spin–orbit coupling rest on a further run, with no atom moved and the spins started along c. All the others leave it out. With Pa to Cm we haven't tested the coupling's effect on the formation energy against measurement, and it can differ much between functionals and between programs.", "The hull is built from a list of measured and predicted phases of these elements, in the same method. Most of those were relaxed by a learned potential and then loosely by DFT, which in a few left the potential's cell as it was.", "In our tests the cohesive energies of 22 transition metals missed by 0.4 eV per atom on average, and a compound carries its elements' errors in proportion.", "In our tests the cohesive energies of Th to Cm missed by up to 1 eV per atom.", "The density takes Pu's mass number as 244.", "The states at the Fermi level are averaged over about 0.1 eV.", "A label such as F1 counts that element's sites, in the structure's order.", "The formation energy is relative to fcc Ag, distorted δ-Pu (not its usual form, antiferromagnetic in r²SCAN, unlike the real metal) and F₂ molecules.", "Our list of phases has no other structure of this formula, so none was compared.", "A partly filled 5f shell has several states in r²SCAN, and a calculation can end in one that is up to 0.1 eV per atom above the lowest, with another gap and another ranking of the magnetic orders.", "The moments on plutonium are the spins alone, without the orbital moment, which opposes the spin and is usually as large or larger. The real moments on plutonium, and their order, may be quite different, or they may vanish.", "Plutonium has no stable isotope, so this crystal is radioactive.", "Without a U, r²SCAN can turn an insulating oxide or halide with moments into a metal.", "r²SCAN can give a metal moments that are too large, or that the real one lacks, and can choose the wrong order."], "structure": {"cell": {"a": 10.333, "c": 9.751}, "sites": [["Ag", "18f", 0.0321, 0.2443, 0.639], ["Pu", "3a", 0, 0, 0], ["F", "18f", 0.0118, 0.2291, 0.3975], ["F", "18f", 0.0392, 0.1851, 0.8709]], "relaxed_in": "r²SCAN", "before_relaxation": {"source": "a calculated one from the Alexandria database", "space_group": "R-3", "cell": {"a": 10.565, "c": 9.974}, "sites": [["Ag", "18f", 0.0276, 0.2408, 0.6392], ["Pu", "3a", 0, 0, 0], ["F", "18f", 0.0103, 0.2255, 0.3928], ["F", "18f", 0.0307, 0.178, 0.8786]]}}, "values": {"formation_energy_eV_per_atom": -1.895, "energy_above_hull_meV_per_atom": 56, "cohesive_energy_eV_per_atom": 3.53, "band_gap_eV": 0.0, "states_at_fermi_level_per_eV_per_atom": 0.48, "unenhanced_sommerfeld_coefficient_mJ_per_K2_per_mol_of_atoms": 1.14, "density_g_per_cm3": 6.18, "volume_Å3_per_atom": 15.82, "magnetic_order": "ferromagnetic", "kind_of_order_is_decided_in_this_method": true, "net_moment_μB_per_formula_unit": 2.0, "formation_energy_with_spin_orbit_eV_per_atom": -1.905, "band_gap_with_spin_orbit_eV": 0.0, "states_at_fermi_level_with_spin_orbit_per_eV_per_atom": 0.49, "dimensions_of_bonding": 3, "is_polar": false, "nearest_neighbours_Å": {"Pu–F": 2.15, "Ag–F": 2.22}, "neighbours": {"Ag": "6 F at 2.22 to 2.67 Å [1 more F at 3.01 Å]", "Pu": "6 F at 2.15 Å [PuF₆ octahedron]", "F1": "4 Ag at 2.22 to 2.52 Å", "F2": "1 Pu at 2.15 Å and 2 Ag at 2.35 and 2.67 Å"}, "shortest_distances_of_other_pairs_Å": {"Ag–Ag": 3.6, "Ag–Pu": 3.9}, "lowest_mixture_of_other_formulas": [{"formula": "Ag2PuF6", "space_group": "P-62m", "share_of_atoms": 0.474, "formation_energy_eV_per_atom": -2.712, "structure_is_from": "our own calculations"}, {"formula": "Ag3F4", "space_group": "I-42d", "share_of_atoms": 0.368, "formation_energy_eV_per_atom": -1.241, "structure_is_by_analogy": true}, {"formula": "AgF2", "space_group": "Pbca", "share_of_atoms": 0.158, "formation_energy_eV_per_atom": -1.328, "structure_is_from": "the Materials Project"}], "energy_above_that_mixture_meV_per_atom": 56}, "notes_on_the_results": {"notes": ["Through its 6 F, Ag shares edges with 5 Ag, and corners with 4 Ag (Ag–F–Ag 120 to 124°) and 2 Pu. Through its 6 F, Pu shares corners with 12 Ag.", "The relaxed crystal is itself among the listed phases, one from Alexandria.", "Its Fermi level lies about 0.3 eV below a gap of about 0.7 eV, with 2 holes between them for every 19 atoms. r²SCAN puts the filled 5f levels of plutonium too high and the empty ones too low, which can close a gap, and then makes its magnetic order unreliable."]}, "run_times": {"relaxation_and_ground_state": ["The learned potential PET-OMat, first guess at the structure, which DFT may not use (19 atoms): 6 s on 4 vCPUs (AMD EPYC).", "r²SCAN single point, 2 runs (19 atoms, 54 k-points, spin-polarised): 74 s and 74 s (light settings) on 4 vCPUs (Intel Xeon).", "r²SCAN single point, 20 runs (spin-polarised): from 22 s (19 atoms, 81 k-points, light settings) to 31 min (38 atoms, 216 k-points) on 16 vCPUs (Intel Xeon), summing to 55 min.", "r²SCAN relaxation (19 atoms, 144 k-points, spin-polarised, 11 steps): 6.6 min on 16 vCPUs (Intel Xeon).", "r²SCAN single point with band energies, 2 runs (19 atoms, 432 k-points, spin-polarised): 3.0 min (bands at 138 k-points) and 4.1 min (bands at 29 k-points) on 16 vCPUs (Intel Xeon).", "r²SCAN single point with density of states (19 atoms, 81 k-points, 648-point k-mesh for the density of states, spin-polarised): 72 s on 16 vCPUs (Intel Xeon).", "r²SCAN+SOC single point with density of states (19 atoms, 81 k-points, 648-point k-mesh for the density of states): 6.1 min on 16 vCPUs (Intel Xeon).", "Together these used 20 vCPU-hours."]}}